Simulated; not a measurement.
{"formula": "Hf2Ti4Ga3N3", "space_group": "C2/c", "property": "relaxed structure and formation energy", "method": {"name": "r²SCAN", "program": "dft", "known_error": "On compounds other than oxides and halides in our tests, it missed measured formation enthalpies by 0.06 eV per atom and volumes by 1.6% on average. Its competing phases and elements may have used any of our builds. Put on one zero, their energies agreed within 0.13 meV per atom in nine of ten, but about one magnetic run in fifty ended in another state."}, "notes": ["A learned potential took the relaxation's first steps, and DFT finished it. No distortion of lower symmetry was looked for, except any that an order of spins or orbitals brings, so the crystal may be unstable against one.", "The values with spin–orbit coupling rest on a further run, with no atom moved. All the others leave it out.", "The hull is built from a list of measured and predicted phases of these elements, in the same method. Most of those were relaxed by a learned potential and then loosely by DFT, which in a few left the potential's cell as it was.", "In our tests the cohesive energies of 22 transition metals missed by 0.4 eV per atom on average, and a compound carries its elements' errors in proportion.", "The states at the Fermi level are averaged over about 0.1 eV.", "A label such as Ti1 counts that element's sites, in the structure's order.", "Our list of phases has no other structure of this formula, so none was compared."], "structure": {"cell": {"a": 9.205, "b": 5.317, "c": 13.669, "beta": 103}, "sites": [["Hf", "8f", 0.0479, 0.0822, 0.8982], ["Ti", "8f", 0.1111, 0.4145, 0.0829], ["Ti", "8f", 0.2234, 0.4181, 0.4171], ["Ga", "4e", 0, 0.5193, 0.25], ["Ga", "8f", 0.1992, 0.1157, 0.2508], ["N", "4c", 0.25, 0.25, 0], ["N", "8f", 0.0831, 0.2491, 0.5]], "relaxed_in": "r²SCAN", "before_relaxation": {"source": "a calculated one from the Open Quantum Materials Database", "space_group": "C2/c", "cell": {"a": 9.233, "b": 5.338, "c": 13.74, "beta": 102.98}, "sites": [["Hf", "8f", 0.0496, 0.0826, 0.9012], ["Ti", "8f", 0.1113, 0.4165, 0.0838], ["Ti", "8f", 0.2222, 0.4177, 0.4163], ["Ga", "4e", 0, 0.5331, 0.25], ["Ga", "8f", 0.193, 0.1116, 0.2503], ["N", "4c", 0.25, 0.25, 0], ["N", "8f", 0.083, 0.2485, 0.5]]}}, "values": {"formation_energy_eV_per_atom": -1.297, "energy_above_hull_meV_per_atom": 7, "cohesive_energy_eV_per_atom": 5.83, "band_gap_eV": 0.0, "states_at_fermi_level_per_eV_per_atom": 0.37, "unenhanced_sommerfeld_coefficient_mJ_per_K2_per_mol_of_atoms": 0.86, "density_g_per_cm3": 8.15, "volume_Å3_per_atom": 13.58, "magnetic_order": "none", "formation_energy_with_spin_orbit_eV_per_atom": -1.297, "band_gap_with_spin_orbit_eV": 0.0, "states_at_fermi_level_with_spin_orbit_per_eV_per_atom": 0.37, "dimensions_of_bonding": 3, "is_polar": false, "nearest_neighbours_Å": {"Ti–N": 2.08, "Hf–N": 2.22, "Ti–Ga": 2.75}, "neighbours": {"Hf": "3 N (2 at 2.22 and 1 at 2.24 Å), 3 Ga (2 at 2.89 and 1 at 2.90 Å), 8 Ti (2 at 3.03, 2 at 3.06 and 4 at 3.09 Å) and 1 Hf at 3.22 Å", "Ti1 and Ti2": "3 N at 2.08 to 2.10 Å, 3 Ga at 2.75 to 2.76 Å, 5 Ti at 2.84 to 3.08 Å and 4 Hf at 3.03 to 3.09 Å", "Ga1 and Ga2": "4 Ti at 2.75 to 2.76 Å, 4 Ga at 2.82 Å and 2 Hf at 2.89 to 2.90 Å", "N1 and N2": "4 Ti at 2.08 to 2.10 Å and 2 Hf at 2.22 to 2.24 Å [NTi₄Hf₂ octahedron, angles 85 to 95°]"}, "lowest_mixture_of_other_formulas": [{"formula": "Ti2GaN", "space_group": "P6_3/mmc", "share_of_atoms": 0.667, "formation_energy_eV_per_atom": -1.325, "structure_is_from": "the Materials Project"}, {"formula": "HfGa", "space_group": "I4_1/amd", "share_of_atoms": 0.167, "formation_energy_eV_per_atom": -0.604, "structure_is_by_analogy": true}, {"formula": "HfN", "space_group": "P6_3/mmc", "share_of_atoms": 0.167, "formation_energy_eV_per_atom": -1.918, "structure_is_from": "OQMD"}], "energy_above_that_mixture_meV_per_atom": 7}, "notes_on_the_results": {"notes": ["Through its 3 N, Hf shares edges with 1 Hf and 2 Ti, and corners with 1 Hf (Hf–N–Hf 180°) and 8 Ti. Through its 3 N, each Ti shares edges with 1 Hf and 2 Ti, and corners with 4 Hf and 5 Ti (Ti–N–Ti 94 to 180°). That count leaves out Ga.", "The formation energy is relative to hcp Hf, ω-Ti (lower in r²SCAN than its usual form), α-Ga and N₂ molecules.", "The HfGa in the mixture lies 29 meV per atom below a measured form, which is in space group Pbcm (COD 1522450).", "The HfN in the mixture lies 39 meV per atom below a measured form, which is in space group Fm-3m (COD 1539063).", "No lower state came from starting with parallel or opposed spins."]}, "run_times": {"relaxation_and_ground_state": ["The learned potential PET-MAD, first guess at the structure, which DFT may not use (24 atoms): 9 s on 4 vCPUs (AMD EPYC).", "r²SCAN single point, 12 runs: from 11 s (24 atoms, 96 k-points, light settings) to 48 s (24 atoms, 300 k-points) on 16 vCPUs (Intel Xeon), summing to 5.1 min.", "r²SCAN relaxation, 2 runs (24 atoms): 37 s (120 k-points, 6 steps) and 65 s (300 k-points, 4 steps) on 16 vCPUs (Intel Xeon).", "r²SCAN single point with band energies (24 atoms, 160 k-points, bands at 215 k-points): 53 s on 16 vCPUs (Intel Xeon).", "r²SCAN single point with density of states (24 atoms, 72 k-points, 576-point k-mesh for the density of states): 42 s on 16 vCPUs (Intel Xeon).", "r²SCAN+SOC single point with density of states (24 atoms, 72 k-points, 576-point k-mesh for the density of states): 1.9 min on 16 vCPUs (Intel Xeon).", "Together these used 2.7 vCPU-hours."]}}